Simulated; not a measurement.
{"material": "3 layers of WS₂, stacked as AbA CaC AbA", "series": ["3 layers of WS₂: the stacking changes", "WS₂ in alternating (ABA) stacking: the number of layers changes"], "method": "Plane-wave PAW DFT in VASP, with static nuclei and a dipole correction, for a free-standing stack. It's relaxed in r²SCAN+rVV10 at 380 eV and 12×12 k-points, and again in each of rev-vdW-DF2, optB86b-vdW and LDA, on that method's own lattice. The lattice is the lone layer's. HSE06-D3(BJ) gives single points on the r²SCAN+rVV10 structures, at 350 eV and 9×9 k-points. Levels are generalised Kohn–Sham ones, on the mesh and the lines of symmetry, or for HSE06 on its mesh and at the main method's edges and valleys. Spin–orbit coupling is left out unless it's named, and starts with spin were tried in r²SCAN+rVV10. Each layer's type of structure is assumed, and it may never have been made in that form. The stacking is chosen, and keeps its threefold symmetry. It needn't be the lowest. The FFT grids are set by hand, so that compared runs share them, and VASP warns wherever one is under its accurate size.", "definitions": "A stacking's letters are its planes' sites from the bottom, with capitals for the anions and a space between layers. Two layers are parallel if the sites run the same way from the first plane of each to its second. The binding energy is against the layers alone on the same lattice, per area of one interface, and a spacing is between the facing planes of atoms. The potential's step is the electrostatic potential in the vacuum above less that below, and so is positive where the dipole points up. An electron's vacuum level is that much higher below than above. The polarisation is the dipole per area, which is ε₀ times the step. The moved electrons are those that cross the middle of a gap as the layers are put together.", "known_errors": ["Against measurements, r²SCAN+rVV10's mean absolute error, as a share of their mean, is 16% for the steps of BN's and four dichalcogenides' parallel stacks of 2 to 6 layers (chiefly Wang et al., arXiv:2108.07659, and Cao et al., arXiv:2407.20303; 14 values, mostly too low; 18% in changes between like cases, with 13 of 16 the right way; mark met); 0.3% for hexagonal layers' lattice constants, against their bulk crystals' (11 values, mostly too high; 2.2% in changes between like cases, with 53 of 53 the right way; mark met); 1.6% for the distances between layers' middles, against their bulk crystals' (13 values, mostly too high; 3.4% in changes between like cases, with 67 of 67 the right way; mark met). The marks are our own, and were set beforehand.", "r²SCAN+rVV10's steps are 10% off measured ones in bilayers and 20% in thicker stacks, for BN and dichalcogenides. It puts MoS₂'s above those of WS₂, MoSe₂ and WSe₂, where the one study of all four puts it lowest.", "The LDA has no long-range dispersion. Its binding energies in an early sample of bilayers differ from r²SCAN+rVV10's by 34% (144 cases, mostly below, and 50% at worst).", "Band edges and gaps weren't checked against measurements. These methods' gaps, HSE06's included, are usually under a free layer's quasiparticle gap."], "layers": [{"layer": "WS₂", "structure": "trigonal prismatic (H)", "r²SCAN+rVV10": {"own_lattice_constant_A": 3.173, "strain_percent": 0.0, "size_of_its_own_step_V": 0.0}}], "each_layer_against_the_one_below": ["parallel", "parallel"], "lattice_constant_A": {"r²SCAN+rVV10": 3.173, "rev-vdW-DF2": 3.17, "optB86b-vdW": 3.168, "LDA": 3.131}, "binding_energy_meV_per_A2": {"r²SCAN+rVV10": 22.01, "LDA": 12.11}, "spacings_from_the_bottom_A": {"r²SCAN+rVV10": [3.131, 3.131], "rev-vdW-DF2": [3.051, 3.051], "optB86b-vdW": [3.07, 3.07], "LDA": [2.942, 2.942]}, "potential's_step_mV": {"r²SCAN+rVV10": 0.0, "rev-vdW-DF2": 0.0, "optB86b-vdW": 0.0, "LDA": 0.0, "HSE06-D3(BJ)": 0.0}, "methods_agree_on_its_sign": "too small to tell", "polarisation_pC_per_m": {"r²SCAN+rVV10": 0.0, "rev-vdW-DF2": 0.0, "optB86b-vdW": 0.0, "LDA": 0.0, "HSE06-D3(BJ)": 0.0}, "rise_of_the_mean_potential_at_the_atoms_from_each_layer_to_the_next_mV": {"r²SCAN+rVV10": [60.1, -60.1], "rev-vdW-DF2": [68.3, -68.3], "rev-vdW-DF2 with spin–orbit coupling": [67.8, -67.8], "optB86b-vdW": [63.4, -63.4], "LDA": [89.8, -89.8], "HSE06": [53.7, -53.7]}, "electrons_moved_up_across_each_gap_1e12_per_cm2": {"r²SCAN+rVV10": [-1.73, 1.73]}, "gap_eV": {"r²SCAN+rVV10": 1.383, "rev-vdW-DF2": 1.219, "rev-vdW-DF2 with spin–orbit coupling": 1.082, "optB86b-vdW": 1.25, "LDA": 1.116, "HSE06": 1.776}, "valence_and_conduction_edges_against_the_vacuum_above_eV": {"r²SCAN+rVV10": [-5.429, -4.046], "rev-vdW-DF2": [-5.464, -4.245], "rev-vdW-DF2 with spin–orbit coupling": [-5.457, -4.375], "optB86b-vdW": [-5.433, -4.183], "LDA": [-5.401, -4.285], "HSE06": [-5.632, -3.855]}, "their_places": {"r²SCAN+rVV10": ["Γ, with 22%, 55% and 22% on the layers from the bottom", "K, with 0%, 100% and 0% on the layers from the bottom"], "rev-vdW-DF2 with spin–orbit coupling": ["Γ, with 22%, 56% and 22% on the layers from the bottom", "0.53 of the way from Γ to K, with 22%, 57% and 22% on the layers from the bottom"], "HSE06": ["Γ, with 22%, 55% and 22% on the layers from the bottom", "K, with 0%, 100% and 0% on the layers from the bottom"]}, "r²SCAN+rVV10_structure": {"cell_A": [[2.7482, -1.5867, 0.0], [2.7482, 1.5867, 0.0], [0.0, 0.0, 30.0]], "fractional_positions": {"S": "0.0000 0.0000 0.2392; 0.0000 0.0000 0.3435; 0.6667 0.6667 0.4478; 0.6667 0.6667 0.5522; 0.0000 0.0000 0.6565; 0.0000 0.0000 0.7608", "W": "0.3333 0.3333 0.2913; 0.0000 0.0000 0.5000; 0.3333 0.3333 0.7087"}}, "run_times": ["r²SCAN+rVV10 relaxation in VASP, 3 runs (3 atoms): 62 to 94 s each on 8 vCPUs (AMD EPYC).", "r²SCAN+rVV10 relaxation in VASP (9 atoms): 326 s on 16 vCPUs (AMD EPYC).", "r²SCAN+rVV10 single point and bands in VASP (9 atoms): 251 s on 16 vCPUs (AMD EPYC).", "rev-vdW-DF2 relaxation in VASP, 3 runs (3 to 9 atoms): 38 to 170 s each on 8 vCPUs (AMD EPYC).", "rev-vdW-DF2 single point and bands in VASP (9 atoms): 137 s on 16 vCPUs (Intel Xeon).", "rev-vdW-DF2 single point and bands with spin–orbit coupling in VASP (9 atoms): 392 s on 32 vCPUs (Intel Xeon).", "optB86b-vdW relaxation in VASP, 3 runs (3 to 9 atoms): 39 to 223 s each on 8 vCPUs (AMD EPYC).", "optB86b-vdW single point and bands in VASP (9 atoms): 109 s on 16 vCPUs (Intel Xeon).", "LDA relaxation in VASP, 3 runs (3 to 9 atoms): 26 to 193 s each on 8 vCPUs (AMD EPYC).", "LDA single point and bands in VASP (9 atoms): 161 s on 16 vCPUs (AMD EPYC).", "r²SCAN+rVV10 single points with spin in VASP (9 atoms): 414 s on 16 vCPUs (AMD EPYC).", "r²SCAN+rVV10 single points of the layers, together and alone, in VASP (9 atoms): 311 s on 16 vCPUs (AMD EPYC).", "HSE06-D3(BJ) single point in VASP (9 atoms): 3,147 s on 32 vCPUs (Intel Xeon)."]}